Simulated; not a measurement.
{"formula": "Y3PtIn5", "space_group": "P-62m", "property": "optical response and colour of a metal", "method": {"name": "r²SCAN", "program": "dft", "known_error": "In our tests on 21 metals, its reflectance near 633 nm missed the measured one by 4 percentage points in the median, but by 19 to 28 in copper, TiN and AuAl₂, and in an earlier test by 38 in VN."}, "notes": ["The spectrum is that of independent particles, without local fields or spin–orbit coupling. The free electrons' damping isn't calculated, but taken as 0.1 eV. The transitions between bands are smeared by 0.1 eV, and their lifetimes, which would smooth peaks and dips, are left out.", "A reflectance is a flat surface's at normal incidence, and the colour is that of its mirror reflection in daylight. They and ε are means over polarisations. The film is free-standing and has that mean ε, and the sunlight is AM1.5G. The sphere is far smaller than the wavelength, and a value for a range is a mean over photon energy. The dip is the lowest clear local minimum from 390 to 750 nm, and its place is only rough.", "The lowest plasmon is taken as the first energy at which ε₁ rises through zero with an ε₂ under 2, or under 5 if that zero is sharp. The strongest peak of energy loss can lie far higher. Over 8 eV ε₁ often grazes zero, so the plasmon can be many eV wide, and another zero could have counted. Its energy hasn't been tested against measurement."], "structure": {"cell": {"a": 7.481, "c": 4.464}, "sites": [["Y", "3f", 0.3968, 0, 0], ["Pt", "1a", 0, 0, 0], ["In", "2d", "1/3", "2/3", 0.5], ["In", "3g", 0.7592, 0, 0.5]], "relaxed_in": "r²SCAN", "starting_structure": "a guess, made by putting other elements into another crystal's structure, and relaxing or resizing it with learned potentials"}, "values": {"unscreened_plasma_energy_of_free_electrons_eV": 2.41, "least_unscreened_plasma_energy_over_polarisations_eV": 2.18, "polarisation_of_plasmon_and_onset": "across c", "lowest_plasmon_eV": 12.82, "interband_onset_eV": null, "reflectance_percent": {"450 nm": 53, "550 nm": 49, "633 nm": 57, "650 nm": 57}, "permittivity_at_633_nm": {"ε1": 2.6, "ε2": 26}, "dip_in_reflectance": {"wavelength_nm": 490, "reflectance_percent": 48}, "interband_ε2": {"0.5 eV": 35, "0.75 eV": 30, "1 eV": 23, "1.25 eV": 22, "1.5 eV": 22, "2 eV": 25, "3 eV": 18, "5 eV": 6.9}, "colour_CIELAB": {"L*": 77, "a*": 6, "b*": -1, "C*": 6}, "sunlight_absorbed_by_an_opaque_piece_percent": 47, "daylight_through_a_10_nm_film_percent": 22, "width_of_hyperbolic_range_eV": 0.0, "absorption_of_a_small_sphere_in_water_um2_per_um3": {"400 to 700 nm": 12, "700 to 1350 nm": 4.3}, "mean_interband_ε2_from_800_to_2500_nm": 26}, "ground_state": {"method": "r²SCAN", "program": "dft", "energy_above_hull_meV_per_atom": 0, "magnetic_order": "none"}, "notes_on_the_results": {"notes": ["The free electrons' plasma energy is 2.41 eV (2.5 across c and 2.2 along c). The plasmon is given for light polarised across c, where the crystal conducts best. That polarisation's ε₁ first rises through zero at 0.46 eV, but with an ε₂ of 38 that is too damped to count as a plasmon. The lowest zero that is sharp, or has little loss, is the plasmon at 12.82 eV.", "Up to 8 eV, the mean ε₂ of the transitions between bands has a local peak of 28 at 1.8 eV. For light polarised across c, the ε₂ of the transitions between bands is already over 1 at 0.3 eV, the lowest energy that is looked at, so no onset is given. A clear window, in which it stays under 1 just above the plasmon, is looked for only where the plasmon lies under 5 eV.", "At 633 nm, by axis, ε is 4.8 + 29i across c and −1.7 + 22i along c.", "The absorption of a small sphere of it in water has no strong, clear peak between 0.5 and 5 eV, but rises to 79 μm² per μm³ by 5 eV. The sphere's plasmon needs ε₁ near −3.5 and a small ε₂.", "From 2.75 eV to 3.13 eV, ε₁ is negative for one polarisation and positive for another, and that is the widest of several such stretches. But to count as hyperbolic it has to be larger in size than ε₂ in both, and no such range is 0.05 eV wide. Within that stretch it comes nearest at 2.90 eV, where ε is −3.7 + 20i across c and 3.8 + 19i along c."]}, "run_times": {"this_property": ["r²SCAN single point with independent-particle optics (9 atoms, 360 k-points, 142 bands, k·p interpolation between the k-points): 93 s on 4 vCPUs (AMD EPYC)."]}}